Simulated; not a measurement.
{"what": "Modifying a surface, as before an etch: added HCl, on Si(110), with one H on each top Si atom", "coverage": "1 HCl molecule in the cell, which is 0.8 per nm², or 1/6 for each (1×1) cell of the unreconstructed face", "series": "The coverage changes, through 1, 2, 3, 4 and 6 in the cell.", "method": "Plane-wave PAW DFT in our DFT code, with a smooth cutoff centred on 570 eV, a Γ-centred 3×3 mesh, a dipole correction, and Gaussian smearing of 0.02 eV, extrapolated to zero. Slabs and gases were relaxed in r²SCAN+rVV10. RPBE, rev-vdW-DF2 and HSE06 are single points on the r²SCAN+rVV10 structures and lattice, and of those only rev-vdW-DF2 has dispersion. The cell keeps the untreated lattice, so a modified layer can be strained. Energies have no zero-point, thermal or spin–orbit terms, and none is a barrier. Each slab's energy had a search for lower electronic states, spin-polarised ones included (a lighter one in HSE06). Each gas is the lowest of a few shapes, in each functional's own lowest spin, which needn't be the measured ground state.", "starting_surface": "H₂₄Si₆₀, over 125.4 Å². The slab was cut from the bulk crystal, with 5 atomic layers and an H-capped back. The lowest layer and its H are held.", "search": "Basin hopping with short anneals, on the learned potentials PET-MAD-XS and PET-MAD-S (1.6), which have no spin, tried 4,057 structures, with the added atoms on the surface, in its bonds and beneath it. The lowest structures on like materials and with other added elements were also tried here, first on a learned potential. The surface's own atoms could move, but none was added or lost. A structure didn't count if a molecule had come off (but for a hydride that hydrogen bonds hold), if two like added atoms had bonded, if one lay among the held atoms, or if it stood over 6 Å above the starting top. DFT calculated 9 of them and relaxed 5, with PET-MAD-S choosing the optimiser's steps. The lowest in this cell needn't be the real surface's form, nor one that it can reach.", "known_errors": "This kind's check against measurements passed for structures, and missed for energies and levels. In r²SCAN+rVV10, 25 bond lengths of adatoms on metals, Si and Ge were off by a mean 1.3% (0.03 Å), and the commonest site was right in all 30 layers, though for I on Ni(100) the lowest structure was a rebuilt one, and not the measured overlayer. It overbound H, O, Cl and I on metals by a mean 12% of the bond to the free atom (0.41 eV in 14 cases, against a mark of 8%), and by 28% in the four with a halogen. On those 14, rev-vdW-DF2 erred by 12% and RPBE by 5%. They take the lowest calculated coverage, which can be below the measured one. In r²SCAN+rVV10, eight changes of a work function, ionisation energy or electron affinity were off by a mean 38% (0.51 eV, against a mark of 25%), and 11 of 12 measured signs were right. The largest error was 87% (2.6 eV), for O on diamond, where the search found a rebuilt layer that the real surface needn't have. No binding energy was checked on a semiconductor. Against nine measured enthalpies of reactions among main-group gases, the bare electronic energies were off by a mean 2% (0.16 eV) in r²SCAN+rVV10, 8% in RPBE, 5% in rev-vdW-DF2 and 2% in HSE06. Against four of tungsten's fluorides, which also lack spin–orbit coupling, r²SCAN+rVV10 overbound by a mean 7% (0.9 eV). Removal energies haven't been checked against measurements, and aren't etch rates. They can jump by several eV between coverages, with how well the hole heals. Of about 1,600 whose remaining atoms another calculation also reached, a fifth were over 10% lower with the rest in its lowest known form. RPBE's removal energies can be far below the others'. In one test each on Si, TiN and HfO₂, relaxing the slabs in RPBE at its own volume raised them by 1, 5 and 19% (up to 0.65 eV), which closed under a fifth of that difference. A second search, twice as hard and from another seed, ended over 0.05 eV a cell above or below the first in 3 of 78 plain overlayers, and in 33 of 76 rebuilt layers. Those 33 differed by a median 3% of the mean reaction energy (0.04 eV), and four by over 10%. On the same structures and one k-point, VASP differed from our DFT code by a mean 0.7% in both 173 reaction energies (0.01 eV) and 100 removal energies (0.03 eV). Lower structures can still have been missed. A rebuilt layer's shift of levels depends on the structure that its search ended in, which all the methods share. In 76 such layers a second search moved it by a mean 22% (0.24 eV) in r²SCAN+rVV10, and by up to 2 eV, with a change of sign. It moved 78 plain overlayers' shifts by a mean 4%, and seven of those by 0.05 to 0.5 eV.", "lowest_structure_in_r²SCAN+rVV10": "Back bonds broken in the cell: 1. Added atoms that lie beneath a neighbour: 0. Atoms other than H, N, O, S and halogens that lie over 1.2 Å from the starting places that they best match: 1 Si (up to 1.4 Å). Still whole: 0 of the 1 HCl.", "reaction_energies_eV (negative is downhill)": [{"reaction": "HCl(g) → HCl(surface, split or whole)", "mean_from_the_starting_surface": {"r²SCAN+rVV10": -0.46, "RPBE": -0.01, "rev-vdW-DF2": -0.45, "HSE06": -0.2}, "methods_on_its_sign": "too near zero to tell"}], "taking_off_an_atom": {"about": "The energy to take one atom of the surface into the gas, alone or with ligands from within 5 Å. PET-MAD-S ranked up to 12 unlike atoms that have enough within that reach, mostly with only their own and the nearest others, and DFT relaxed what the easiest of those left behind. That had no further search, so each value is an upper bound on its reaction's energy in this cell. A lone atom was taken from a modified site. Bonds and moves are net changes, since a like atom can drop into the hole. Only these products were tried.", "from_this_surface": [{"leaves_as": "SiCl(g)", "its_unpaired_electrons_in_r²SCAN+rVV10": 1, "energy_eV": {"r²SCAN+rVV10": 5.35, "RPBE": 4.18, "rev-vdW-DF2": 5.01, "HSE06": 4.97}, "methods_on_the_sign": "they agree", "bonds_cut": {"Si–Si": 3, "Si–H": 1, "Si–Cl": 1}, "net_bonds_gained_by_the_rest": {"Si–Si": 1, "Si–H": 1}, "its_ligands": "It had none of its 1 ligand, and took 1 from other atoms.", "atoms_tried": 6, "largest_move_of_the_rest_Å": 2.13, "with_the_rest_in_its_lowest_known_form": {"about": "Another calculation reached a lower structure of the remaining atoms, by taking SiHF₂ off the surface with added HF (2 in the cell). Getting there from this one may take several hops, which weren't calculated.", "energy_eV": {"r²SCAN+rVV10": 4.5, "RPBE": 3.67, "rev-vdW-DF2": 4.29, "HSE06": 4.16}}}], "from_the_starting_surface": [{"leaves_as": "SiH(g)", "its_unpaired_electrons_in_r²SCAN+rVV10": 1, "energy_eV": {"r²SCAN+rVV10": 6.34, "RPBE": 5.36, "rev-vdW-DF2": 5.85, "HSE06": 6.21}, "methods_on_the_sign": "they agree", "bonds_cut": {"Si–Si": 3}, "net_bonds_gained_by_the_rest": {"Si–Si": 2}, "its_ligands": "It had 1 of its 1 ligand already.", "atoms_tried": 2, "largest_move_of_the_rest_Å": 1.29, "doubts": ["Some of these results are doubtful; see the notes after them."], "notes_on_the_results": {"doubts": ["It has little or no gap in r²SCAN+rVV10, and the mesh was chosen for a slab with one."]}}]}, "the_modified_layer": {"about": "All in r²SCAN+rVV10, as means over each group. For the surface's own atoms, two numbers are the values before and after the modification. Bonds are judged by distance. A back bond joins two of the starting surface's atoms, other than H and terminal groups, and counts as broken once it's 25% longer or another atom has gone into it. ICOHP (more negative for a stronger covalent bond, and not a bond energy) and the bond order ICOBI come from our DFT code's own, still provisional projection, and compare only between bonds of the same elements. Bader's charges are left out where their basins are in doubt. Löwdin's depend on the projection, and show only trends.", "added_atoms": [{"atoms": "1 Cl, bonded to 1 Si", "height_over_those_Å": 1.75, "Bader_charge_e": -0.78, "Löwdin_charge_e": -0.24, "Cl–Si": {"length_Å": 2.094, "ICOHP_eV": -6.64, "ICOBI": 0.84}}, {"atoms": "1 H, bonded to 1 Si", "height_over_those_Å": 1.19, "Bader_charge_e": -0.68, "Löwdin_charge_e": -0.09, "H–Si": {"length_Å": 1.49, "ICOHP_eV": -6.1, "ICOBI": 0.89}}], "lowest_and_highest_added_atom_over_the_starting_top_Å": [-2.05, 0.49], "mean_distance_to_the_nearest_like_added_atom_Å": {"H": 10.87, "Cl": 10.87}, "the_surface's_atoms": [{"atoms": "1 Si, bonded to 1 Cl of the added atoms", "rise_Å": -0.04, "Bader_charge_e": [0.67, 0.5], "change_of_Löwdin_charge_e": 0.22, "back_bonds_an_atom": {"before": 3.0, "kept": 3.0}, "kept_back_bonds": {"to": "Si", "length_Å": [2.346, 2.342], "ICOHP_eV": [-5.56, -5.6], "ICOBI": [0.951, 0.921]}}, {"atoms": "1 Si, bonded to 1 H of the added atoms", "rise_Å": -0.11, "Bader_charge_e": [-0.01, 0.61], "change_of_Löwdin_charge_e": 0.12, "back_bonds_an_atom": {"before": 4.0, "kept": 3.0, "broken": 1.0}, "kept_back_bonds": {"to": "Si", "length_Å": [2.353, 2.338], "ICOHP_eV": [-5.53, -5.63], "ICOBI": [0.926, 0.938]}}], "broken_back_bonds_in_the_cell": 1}, "levels_eV": {"about": "The edges are the highest filled and lowest empty levels on the mesh, from the vacuum over the top face. The whole slab's are often states of its untreated back, so the upper half's take only levels with a third or more of their weight above about the starting slab's middle, and can jump by 1 eV or more as a level crosses that share. They are a thin slab's, which may be surface states, and aren't the bulk's ionisation energy or electron affinity.", "edges": {"r²SCAN+rVV10": {"before": {"whole_slab": [-4.82, -3.59], "upper_half": [-4.82, -3.59]}, "after": {"whole_slab": [-5.05, -3.79], "upper_half": [-5.05, -3.79]}}, "HSE06": {"before": {"whole_slab": [-5.05, -3.4], "upper_half": [-5.05, -3.4]}, "after": {"whole_slab": [-5.29, -3.61], "upper_half": [-5.29, -3.61]}}}, "rise_of_the_vacuum_level_over_the_held_atoms'_potential": {"r²SCAN+rVV10": 0.21, "RPBE": 0.2, "rev-vdW-DF2": 0.2, "HSE06": 0.22}}, "other_structures": {"others_that_r²SCAN+rVV10_relaxed_to_within_0.01_to_0.2_eV_a_cell": 2}, "structure": {"about": "Relaxed in r²SCAN+rVV10, in Cartesian Å, and without its 40 deepest atoms.", "cell": [[11.531, 0.0, 0.0], [0.0, 10.872, 0.0], [0.0, 0.0, 30.0]], "added": ["Cl 9.61 8.43 12.58", "H 9.61 3.57 10.04"], "others": ["H 9.61 5.49 13.43", "H 9.61 3.41 12.28", "H 5.75 8.70 12.12", "H 1.94 8.70 12.12", "H 3.85 6.26 12.10", "H 3.85 0.88 12.09", "H 1.92 3.17 12.09", "H 5.77 3.17 12.09", "Si 9.61 4.88 12.07", "H 7.71 0.90 12.07", "H 11.51 0.90 12.07", "H 7.06 6.63 12.00", "H 0.63 6.63 12.00", "Si 7.59 5.60 11.05", "Si 0.10 5.60 11.05", "Si 1.89 4.07 10.89", "Si 5.80 4.07 10.89", "Si 3.85 5.38 10.88", "Si 5.76 9.54 10.88", "Si 1.93 9.54 10.88", "Si 3.85 0.02 10.87", "Si 7.68 0.02 10.86", "Si 0.01 0.02 10.86", "Si 9.61 9.58 10.83", "Si 7.70 6.78 9.01", "Si 11.52 6.78 9.01", "Si 3.85 6.79 8.99", "Si 5.77 8.14 8.98", "Si 1.92 8.14 8.98", "Si 9.61 8.15 8.97", "Si 3.85 1.38 8.97", "Si 1.91 2.73 8.96", "Si 5.78 2.73 8.96", "Si 7.68 1.36 8.94", "Si 0.01 1.36 8.94", "Si 9.61 2.67 8.86", "Si 7.69 5.44 7.06", "Si 11.53 5.44 7.06", "Si 3.84 0.00 7.06", "Si 5.76 9.50 7.06", "Si 1.93 9.50 7.06", "Si 3.84 5.45 7.05", "Si 1.92 4.09 7.05", "Si 5.77 4.09 7.05"]}, "run_times": ["r²SCAN+rVV10 relaxation of the starting surface in our DFT code, with other functionals' single points (84 atoms): 344 s on 16 vCPUs (AMD EPYC).", "r²SCAN+rVV10 relaxations of a gas in our DFT code, with other functionals' single points, 3 runs (2 atoms): 291 to 682 s each on 8 vCPUs (AMD EPYC).", "relaxations with the treatment undone, on the learned potential PET-MAD-S (1.6): 24 s on 16 vCPUs (AMD EPYC 9755).", "r²SCAN+rVV10 relaxations of the surfaces that products leave behind, in our DFT code, with other functionals' single points, 3 runs (82 to 84 atoms): 886 to 2,242 s each on 16 vCPUs (AMD EPYC, Intel Xeon).", "HSE06 single points in our DFT code, from r²SCAN+rVV10's states, 2 runs (84 atoms): 1,144 to 2,371 s each on 32 vCPUs (Intel Xeon).", "a look for atoms to remove, on the learned potential PET-MAD-S (1.6): 26 s on 16 vCPUs (Intel Xeon).", "basin hopping on the learned potentials PET-MAD-XS and PET-MAD-S (1.6), 2 runs (86 atoms): 626 to 835 s each on 16 vCPUs (AMD EPYC, Intel Xeon).", "r²SCAN+rVV10 relaxations of a coverage's candidates in our DFT code, with other functionals' single points (86 atoms): 716 s on 16 vCPUs (AMD EPYC).", "relaxations with a learned potential, and not DFT, 2 runs (86 atoms): 1 s each on one shared H100.", "HSE06 single points in our DFT code, from r²SCAN+rVV10's states (84 atoms): 32 s on one H100."]}